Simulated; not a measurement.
{"formula": "U3Cu3Sn4", "space_group": "I-43d", "property": "Mössbauer parameters", "of": {"nucleus": "119Sn"}, "method": {"name": "r²SCAN", "program": "dft", "known_error": "In our tests its isomer shifts missed 27 measured ones by 0.12 mm/s on average, and its splittings were typically a quarter off, and too large for tin(II)."}, "notes": ["The parameters are for atoms at rest. Velocities are for the γ ray of 23.87 keV. The splitting has the sign of eQVzz, for the excited level's tabulated quadrupole moment Q of −132 mb (Stone, IAEA, INDC(NDS)-0833, 2021).", "The hyperfine field rests on the calculated magnetic order, leaves out its orbital and dipolar parts, and isn't given as a value. At Sb in Pd₂MnSb it was 15% too large (Phys. Rev. C 13, OSTI 7362589).", "The isomer shift is against CaSnO₃ or SnO₂, from the density at the nucleus by a straight line that is fitted to the measured shifts of 27 sites. How well it ranks similar crystals hasn't been tested.", "Spin–orbit coupling is left out, which can move the gradients at and beside U and Sn. In our tests it moved some heavy elements' by next to nothing, and Bi's in Bi₂Se₃ by over half.", "The gradients are those of the magnetic state, whose order, uneven filling of the orbitals or slight distortion can give a site a gradient or an asymmetry that the structure's symmetry forbids.", "Where the asymmetry is near 1, the signs and Vzz's axis say little.", "A range runs over a site's atoms, which the magnetic state makes differ.", "The remaining notes are on the crystal's structure and ground state.", "A partly filled 5f shell has several states in r²SCAN, and a calculation can end in one that is up to 0.1 eV per atom above the lowest, with another gap and another ranking of the magnetic orders. In our tests, r²SCAN's volumes for metals with moments on uranium ran from 4% too small to 7% too large.", "DFT can miss strong correlation in the 5f bands of uranium, so the real states at the Fermi level may be quite different.", "r²SCAN can give a metal moments that are too large, or that the real one lacks, and can choose the wrong order."], "caution": "The crystal's structure or ground state is in some doubt; see the notes after the results.", "structure": {"cell": {"a": 9.615}, "sites": [["U", "12a", 0.375, 0, 0.25], ["Cu", "12b", 0.875, 0, 0.25], ["Sn", "16c", 0.0812, 0.0812, 0.0812]], "relaxed_in": "r²SCAN", "starting_structure": "a calculated one from the Materials Project"}, "values": {"sites": {"Sn": {"isomer_shift_mm_per_s": 1.85, "quadrupole_splitting_mm_per_s": {"from": -0.26, "to": 0.13}, "Vzz_1e21_V_per_m2": {"from": -1.43, "to": 2.94}, "asymmetry": {"from": 0.59, "to": 0.84}, "contact_hyperfine_field_T": null}}}, "ground_state": {"method": "r²SCAN", "program": "dft", "energy_above_hull_meV_per_atom": 0, "magnetic_order": "antiferromagnetic"}, "notes_on_the_results": {"notes": ["At Sn the calculation gives a contact hyperfine field of size 2.8 to 3.3 T.", "By Löwdin's projections, Sn's valence shell holds 1.34 s and 2.87 p electrons, of which the p orbital along the axis of Vzz holds 0.94 electrons, and the two across it 0.97 each on average. These counts move charge from anions to cations, so they compare only between sites with like neighbours, and to about 0.03 electron. In our tests an imbalance of under 0.2 electron followed the gradient poorly. In a few test crystals an s electron was worth about +3.6 mm/s of shift, and a p electron −0.4.", "The remaining notes are on the crystal's structure and ground state.", "The ground state's moments on uranium are the spins alone, without the orbital moments that spin–orbit coupling brings. The real moments on uranium, and their order, may be quite different, and in many such metals they vanish.", "In its magnetic order, a distortion strains the crystal by up to 0.9% and shifts atoms by up to 0.03 Å, which is averaged out in the structure that is given."]}, "run_times": {"this_property": ["r²SCAN single point with electric field gradients, 2 runs (20 atoms, spin-polarised): 16 min (6×6×6 k-mesh) and 88 min (8×8×8 k-mesh) on 16 vCPUs (AMD EPYC).", "r²SCAN single point (20 atoms, 6×6×6 k-mesh, spin-polarised): 9.5 min on 16 vCPUs (AMD EPYC).", "Together these used 30 vCPU-hours."]}}